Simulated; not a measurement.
{"formula": "Sc2FeSnC", "space_group": "P4/mmm", "property": "electric field gradients and quadrupole couplings", "method": {"name": "r²SCAN", "program": "dft", "known_error": "In our tests on 74 crystals, none a known magnet or with a U, 83 quadrupole couplings lay typically 10% from the measured ones, but small ones can be far off, and in four salts with nearly degenerate d orbitals Fe's Mössbauer splittings were mostly 1.6 to 3 times too large."}, "notes": ["The gradients are for atoms at rest. Vzz is the tensor's principal value of largest size. A coupling is the size of eQVzz/h, for the isotope's tabulated quadrupole moment Q (Stone, IAEA, INDC(NDS)-0833, 2021).", "Spin–orbit coupling is left out, which can move the gradients at and beside Sn. In our tests it moved some heavy elements' by next to nothing, and Bi's in Bi₂Se₃ by over half.", "The gradients are those of the magnetic state, whose order, uneven filling of the orbitals or slight distortion can give a site a gradient or an asymmetry that the structure's symmetry forbids. Where it makes a site's atoms differ, the largest is given. An NQR line leaves out the hyperfine field of that order, which would split it.", "The remaining notes are on the crystal's structure and ground state.", "r²SCAN puts the magnetic metals Cr, Fe and Co too low in energy beside many of their compounds, so one that has been made can seem unstable, most of all where that element is among its competing phases.", "r²SCAN can give a metal moments that are too large, or that the real one lacks, and can choose the wrong order."], "caution": "Some of these results are doubtful; see the notes after them.", "values": {"sites": {"Sc": {"Vzz_1e21_V_per_m2": -8.11, "asymmetry": 0.12, "Vzz_axis": "at right angles to c (towards a neighbouring C)", "isotope": "45Sc", "quadrupole_coupling_size_MHz": 43.1, "highest_NQR_line_MHz": 9.23}, "Fe": {"Vzz_1e21_V_per_m2": -7.04, "asymmetry": 0.28}, "Sn": {"Vzz_1e21_V_per_m2": -7.53, "asymmetry": 0.05}, "C": {"Vzz_1e21_V_per_m2": -0.48, "asymmetry": 0.27}}}, "structure": {"cell": {"a": 4.605, "c": 3.896}, "sites": [["Sc", "2e", 0, 0.5, 0.5], ["Fe", "1a", 0, 0, 0], ["Sn", "1c", 0.5, 0.5, 0], ["C", "1b", 0, 0, 0.5]], "relaxed_in": "r²SCAN", "starting_structure": "a calculated one from the Alexandria database"}, "ground_state": {"method": "r²SCAN", "program": "dft", "energy_above_hull_meV_per_atom": 60, "magnetic_order": "antiferromagnetic"}, "notes_on_the_results": {"notes": ["Among the atoms of Sc, Vzz lies along 2 different directions.", "At Fe, Sn and C, a coarser mesh of k-points may change the gradient by up to a quarter, or by 0.04 × 10²¹ V/m² where it is small."]}, "run_times": {"this_property": ["r²SCAN single point with electric field gradients, 2 runs (10 atoms, spin-polarised): 48 s (1,134 k-points) and 70 s (2,420 k-points) on 16 vCPUs (AMD EPYC)."]}}